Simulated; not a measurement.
{"formula": "CaYAsSe", "space_group": "R3m", "property": "orbital make-up of the electronic states", "method": {"name": "r²SCAN+rVV10, with Löwdin's projections of the states", "program": "our DFT code", "known_error": "In our tests on 61 crystals, our DFT code and VASP agreed within 0.05 eV on a centre and 1 point on a share nine times in ten, but another choice of orbitals often changes a share by 10 to 60% of itself, and typically moves a centre by 0.1 eV, or by 0.3 for an early metal's d and 0.7 for a metal's p."}, "notes": ["Our DFT code projects the states on free atoms' orbitals, made orthogonal by Löwdin's method, and our own script averages over energy, so counts and shares are approximate.", "A shell's centre is the mean energy of the middle 80% of its filled states, over all its element's atoms, and its marks are the means around their 10% and 90% points. Its count includes its share of the bonds, so a formally empty shell has one too.", "Energies are from the valence-band top, and states are counted down to −17 eV. A shell may have gaps between its marks, so its centre is a mean and needn't be a level. Weight in a distant band can pull a mark far out, and the centre too.", "The shares of the highest filled and the lowest empty state are means over any states that are degenerate with them. Those within 0.3 eV can differ, since a flatter band nearby can outweigh that state.", "The rest of the states lies in shells that aren't named, such as most elements' outer s, or in no orbital, as between the atoms. Most metals' empty p shells aren't projected on, so their neighbours' counts and shares take in part of that weight.", "The empty d shell of Ca is projected on for the shares, and not for the counts.", "The d shells of Ca and Y are wide enough to take in part of the neighbours' states, so their weight in the filled states can be too high.", "These states are calculated without spin–orbit coupling, which would split Se 4p."], "caution": "The crystal's structure or ground state is in some doubt; see the notes after the results.", "structure": {"cell": {"a": 4.145, "c": 20.466}, "sites": [["Ca", "3a", 0, 0, 0], ["Y", "3a", 0, 0, 0.4921], ["As", "3a", 0, 0, 0.7506], ["Se", "3a", 0, 0, 0.2446]], "relaxed_in": "r²SCAN+rVV10", "starting_structure": "a calculated one from the Alexandria database"}, "values": {"filled_shells": {"Y 4d": {"electrons_per_atom": 1.9, "centre_eV": null, "lower_mark_eV": null, "upper_mark_eV": -0.9}, "As 4s": {"electrons_per_atom": 1.6, "centre_eV": -9.64, "lower_mark_eV": -9.9, "upper_mark_eV": -9.0}, "As 4p": {"electrons_per_atom": 4.4, "centre_eV": -1.42, "lower_mark_eV": -2.8, "upper_mark_eV": -0.7}, "Se 4p": {"electrons_per_atom": 5.0, "centre_eV": -3.01, "lower_mark_eV": -3.9, "upper_mark_eV": -1.7}}, "shares_within_0.3_eV_of_the_valence_band_top_percent": {"As 4p": 59, "Se 4p": 21, "Y 4d": 13, "Ca 3d": 5, "the rest": 2}, "shares_within_0.3_eV_of_the_conduction_band_bottom_percent": {"Y 4d": 56, "Ca 3d": 33, "As 4p": 5, "Se 4p": 2, "the rest": 5}, "shares_of_the_highest_filled_state_percent": {"As 4p": 61, "Se 4p": 25, "Y 4d": 11, "Ca 3d": 1, "the rest": 1}, "shares_of_the_lowest_empty_state_percent": {"Y 4d": 57, "Ca 3d": 36, "As 4p": 4, "the rest": 4}}, "ground_state": {"method": "r²SCAN+rVV10", "program": "our DFT code", "energy_above_hull_meV_per_atom": 79, "magnetic_order": "none"}, "notes_on_the_results": {"notes": ["Part of Y 4d lies far down, among the s bands, which pull its lower mark down to −9.5 eV, and can pull its centre too, which comes out at −2.80 eV, so neither is given as a value.", "The remaining notes are on the crystal's structure and ground state.", "At its size, the gap in r²SCAN+rVV10 is typically 20 to 40% too narrow, by our tests, and can be under half the real one."]}, "run_times": {"this_property": ["Our DFT code, r²SCAN+rVV10 single point with density of states, 2 runs (4 atoms, 8×8×8 k-mesh, 16×16×16 k-mesh for the density of states): 16 to 18 s each on 16 vCPUs (AMD EPYC).", "Of these, the runs added for the analysis of the shells (methods run: r²SCAN+rVV10) used 4.3 vCPU-minutes.", "Of these, the runs added for the analysis of the band edges (methods run: r²SCAN+rVV10) used 4.8 vCPU-minutes.", "A calculation may also rest on runs that weren't added for it."]}}